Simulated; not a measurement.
{"material": "amorphous Ga₃₂Sn₃₀Zn₂₁Zr₁₇ oxide", "family": "amorphous oxide semiconductors", "design": {"base": "Ga", "second": "Zn", "second_percent": 21, "third": "Zr", "third_percent": 17, "fourth": "Sn", "fourth_percent": 30}, "nominal_atomic_percent": {"Ga": 12.17, "O": 61.98, "Sn": 11.41, "Zn": 7.98, "Zr": 6.46}, "method": "The learned potential PET-MAD-S 1.6 cooled 6 melts of about 100 atoms (starting temperature 3100 to 3800 K) at 68 to 84 K/ps, with its pressure corrected to DFT's, to 45% of their starting temperature, and then to 300 K in a few ps. r²SCAN+rVV10 then relaxed each glass's atoms and volume at 0 K. Springs kept the hot anions from pairing. So fast a quench leaves more disorder than a real glass has, and the composition may really crystallise or unmix. VASP then calculated the cells in r²SCAN+rVV10 at one k-point, without spin. A cell counts as relaxed if no force is over 0.15 eV/Å. A learned potential proposes how the ions follow a strain or a field, and directions in which it slides are pinned. That can leave one cell's modulus a fifth too high. The moduli are Voigt's averages, an upper bound. Neighbours are counted within 1.32 times the cation's usual distance to its three nearest anions, and their means are over the cations. The mean bond length averages each kind of bond's median. The formation energy is from the elements' crystals and molecules, whose runs had their own cutoff and k-meshes, with no correction. The electrons' responses are plain r²SCAN's. ε∞ is from our DFT code, by perturbation theory on a 3×3×3 mesh, with the cells as VASP had relaxed them. The ions' part of κ is VASP's, with Born charges from a finite field at one k-point. The spectrum is VASP's, of independent electrons on a 3×3×3 mesh, with the empty bands raised by HSE06's shift. Tauc's line is fitted where α is 30,000 to 200,000 per cm, and no gap is given where it ends well below the cells' lowest transitions. The index is at 633 nm, from our DFT code's ε∞, with that spectrum's dispersion.", "check_against_measurements": {"summary": "Against measurements on dense films and bulk glasses of oxides and oxynitrides, this method's mean error, and its root-mean-square error in a change, were: density 1% low and 5% (45 cases); Young's modulus 18% low and 21% (29 cases); index 1% high and 3% (34 cases); dielectric constant κ 3% low and 37% (76 cases); Tauc gap 13% low and 23% (31 cases, and 1 with no value). Over amorphous materials of all sorts, they were 1% high and 2% for 50 bond lengths, and 1% high and 13% for 53 coordination numbers. No formation energy or thermal conductivity was compared. Those cases had ε∞ from VASP's finite field at one k-point, so the index and κ with our DFT code's ε∞ haven't been compared with measurements.", "properties": {"density": {"bar": "met", "least_change_taken_as_resolved": "12%"}, "Young's modulus": {"bar": "missed, with an error in a change of 21% (23% among films), against a bar of 11% and 64% for predicting no change", "least_change_taken_as_resolved": "26%"}, "refractive index": {"bar": "missed, with an error in a change of 4.1% among films, against a bar of 3.5% and 19% for predicting no change", "least_change_taken_as_resolved": "7%"}, "dielectric constant κ": {"bar": "missed, with an error in a change of 37% (45% among films), against a bar of 15% and 90% for predicting no change", "least_change_taken_as_resolved": "57%"}, "mean bond length": {"bar": "missed, with an error in a change of 2.7% among films, against a bar of 2% and 22% for predicting no change", "least_change_taken_as_resolved": "4%"}, "mean coordination number": {"bar": "missed, with an error in a change of 13% (15% among films), against a bar of 10% and 69% for predicting no change", "least_change_taken_as_resolved": "17%"}}}, "density_g_per_cm3": {"mean": 5.773, "standard_error": 0.066, "cells": 6}, "youngs_modulus_gpa": {"mean": 119.265, "standard_error": 4.658, "cells": 6}, "refractive_index": {"mean": 2.05, "standard_error": 0.015, "cells": 4}, "static_dielectric_constant": {"mean": 14.502, "standard_error": 0.831, "cells": 4}, "mean_coordination": {"mean": 5.264, "standard_error": 0.053, "cells": 6}, "mean_bond_length_angstrom": {"mean": 2.019, "standard_error": 0.005, "cells": 6}, "formation_energy_ev_per_atom": {"mean": -2.162, "standard_error": 0.013, "cells": 6}, "reuss_lower_bound_on_youngs_modulus_gpa": 111.962, "neighbours": {"Ga": {"O": {"number": 4.611, "median_distance_angstrom": 1.895}}, "O": {"Ga": {"number": 0.897, "median_distance_angstrom": 1.895}, "Sn": {"number": 1.057, "median_distance_angstrom": 2.061}, "Zn": {"number": 0.584, "median_distance_angstrom": 1.996}, "Zr": {"number": 0.692, "median_distance_angstrom": 2.135}}, "Sn": {"O": {"number": 5.75, "median_distance_angstrom": 2.061}}, "Zn": {"O": {"number": 4.5, "median_distance_angstrom": 1.996}}, "Zr": {"O": {"number": 6.564, "median_distance_angstrom": 2.135}}}, "notes_on_the_results": {"remarks": ["HSE06's highest filled and lowest empty levels at Γ, which may be a defect's, lie 3.05, 3.15, 2.80, 3.23 eV apart in the cells. It puts the six levels on each side of the gap 1.17 eV further apart, on average, than r²SCAN does.", "No Tauc gap is given, since the fitted line ends below the cells' lowest transitions.", "The cells' own indices are 2.084, 2.055, 2.010, 2.050, and those cells' mean density is 5.735 g/cm³."]}, "run_times": ["r²SCAN response to a field in our DFT code, 4 runs (97 to 100 atoms): 28 to 34 s each on one H100."]}